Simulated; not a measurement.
{"formula": "HfRhCu2", "space_group": "I4/mmm", "property": "surface energy and work function", "of": {"face": "(1 0 1)", "terminations": ["Hf, with Cu at 0.85 Å beneath it as cut", "Cu, with Rh at 0.85 Å beneath it as cut"]}, "method": {"name": "r²SCAN on a slab", "program": "dft", "known_error": "In our r²SCAN tests, work functions were 0.2 eV too low on average and up to 0.7 (37 faces of 16 crystals), and five elements' mean surface energies within 21% of measurement; compounds' are untested."}, "notes": ["The surface stress is rough: in our test on one face of a metal, it went from 0.8 to 1.9 N/m with the mesh and the thickness.", "The cut breaks 23.8 Hf–Cu (2.77 Å), 11.9 Cu–Cu (2.63 Å), 11.9 Hf–Rh (2.63 Å) and 11.9 Rh–Cu (2.77 Å) bonds per nm², for the two new faces together.", "The slab's two sides differ, so its energy and stress are their means, and any pair of numbers is in the order of the terminations.", "The slab is bare and stoichiometric. A learned potential (PET-OMat) chose its cut and starting positions, from which r²SCAN relaxed it, with its middle held. A reconstruction may have been missed, and no other thickness was tried.", "The values leave out spin–orbit coupling."], "values": {"mean_surface_energy_J_per_m2": 2.41, "work_function_eV": [3.23, 4.38], "mean_tensile_surface_stress_averaged_over_directions_N_per_m": 2.1, "outer_atoms_move_out_from_slab_middle_A": [{"Hf": -0.12}, {"Cu": -0.24}]}, "structure": {"cell": {"a": 3.721, "c": 8.217}, "sites": [["Hf", "2a", 0, 0, 0], ["Rh", "2b", 0, 0, 0.5], ["Cu", "4d", 0, 0.5, 0.25]], "relaxed_in": "r²SCAN", "starting_structure": "a calculated one from the Alexandria database", "slab": {"atoms": 20, "thickness_A": 16.9, "surface_cell": {"a": 3.72, "b": 4.88, "gamma": 112.4}}}, "ground_state": {"method": "r²SCAN", "program": "dft", "energy_above_hull_meV_per_atom": 0, "magnetic_order": "none"}, "notes_on_the_results": {"notes": ["Another cut of this face gives 2.33 J/m²."]}, "run_times": {"this_property": ["The learned potential PET-OMat, first guess at the structure, which DFT may not use (4 atoms): 8 s on 4 vCPUs (AMD EPYC).", "The learned potential PET-OMat, screening and relaxations of candidate slabs, 3 runs (at most 112 atoms): from 22 s (1 face) to 65 s (13 faces) on 16 vCPUs (Intel Xeon), summing to 1.9 min.", "r²SCAN relaxation in a fixed cell, 4 runs (cell with vacuum): from 18 s (16 atoms, 100 k-points, 5 steps) to 96 s (40 atoms, 48 k-points, 4 steps) on 16 vCPUs (AMD EPYC), summing to 3.0 min.", "r²SCAN single point, 4 runs: from 34 s (8 atoms, 1,920 k-points) to 88 s (40 atoms, 96 k-points, cell with vacuum) on 16 vCPUs (AMD EPYC), summing to 3.5 min.", "r²SCAN single point, 4 runs: from 45 s (4 atoms, 3,600 k-points) to 95 s (4 atoms, 3,960 k-points) on 4 vCPUs (Intel Xeon), summing to 4.7 min.", "Together these used 2.6 vCPU-hours.", "These runs were for 4 cuts of its faces together."]}}